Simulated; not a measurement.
{"formula": "Ti6Sb2P", "space_group": "P-62m", "property": "relaxed structure and formation energy", "method": {"name": "r²SCAN", "program": "dft", "known_error": "On compounds other than oxides and halides in our tests, it missed measured formation enthalpies by 0.06 eV per atom and volumes by 1.6% on average. Its competing phases and elements may have used one too. Put on one zero, their energies agreed within 0.13 meV per atom in nine of ten, but about one magnetic run in fifty ended in another state."}, "notes": ["A learned potential took the relaxation's first steps, and DFT finished it. No distortion of lower symmetry was looked for, except any that an order of spins or orbitals brings, so the crystal may be unstable against one.", "The values with spin–orbit coupling rest on a further run, with no atom moved. All the others leave it out.", "The hull is built from a list of measured and predicted phases of these elements, in the same method. Most of those were relaxed by a learned potential and then loosely by DFT, which in a few left the potential's cell as it was.", "In our tests the cohesive energies of 22 transition metals missed by 0.4 eV per atom on average, and a compound carries its elements' errors in proportion.", "The states at the Fermi level are averaged over about 0.1 eV.", "A label such as Ti1 counts that element's sites, in the structure's order.", "Our list of phases has no other structure of this formula, so none was compared."], "values": {"formation_energy_eV_per_atom": -0.777, "energy_above_hull_meV_per_atom": 0, "cohesive_energy_eV_per_atom": 4.84, "band_gap_eV": 0.0, "states_at_fermi_level_per_eV_per_atom": 0.9, "unenhanced_sommerfeld_coefficient_mJ_per_K2_per_mol_of_atoms": 2.12, "density_g_per_cm3": 5.96, "volume_Å3_per_atom": 17.38, "magnetic_order": "none", "formation_energy_with_spin_orbit_eV_per_atom": -0.776, "band_gap_with_spin_orbit_eV": 0.0, "states_at_fermi_level_with_spin_orbit_per_eV_per_atom": 0.9, "dimensions_of_bonding": 3, "is_polar": false, "nearest_neighbours_Å": {"Ti–P": 2.46, "Ti–Sb": 2.77}, "neighbours": {"Ti1": "2 P at 2.46 Å (94° apart), 2 Sb at 2.77 Å and 8 Ti (2 at 2.91, 4 at 2.94 and 2 at 3.29 Å)", "Ti2": "1 P at 2.65 Å, 4 Sb at 2.87 Å and 6 Ti (4 at 2.94 and 2 at 3.29 Å)", "Sb": "9 Ti (3 at 2.77 and 6 at 2.87 Å)", "P": "9 Ti (6 at 2.46 and 3 at 2.65 Å) [PTi₉ tricapped trigonal prism]"}, "shortest_distances_of_other_pairs_Å": {"Sb–Sb": 3.6}, "lowest_mixture_of_other_formulas": [{"formula": "Ti2Sb", "space_group": "Cmce", "share_of_atoms": 0.667, "formation_energy_eV_per_atom": -0.551, "structure_is_from": "our own calculations"}, {"formula": "Ti2P", "space_group": "Pnma", "share_of_atoms": 0.333, "formation_energy_eV_per_atom": -1.165, "structure_is_from": "OQMD"}], "energy_above_that_mixture_meV_per_atom": -21}, "structure": {"cell": {"a": 7.084, "c": 3.599}, "sites": [["Ti", "3f", 0.237, 0, 0], ["Ti", "3g", 0.6263, 0, 0.5], ["Sb", "2c", "1/3", "2/3", 0], ["P", "1b", 0, 0, 0.5]], "relaxed_in": "r²SCAN", "before_relaxation": {"source": "a calculated one from the Open Quantum Materials Database", "space_group": "P-62m", "cell": {"a": 7.102, "c": 3.592}, "sites": [["Ti", "3f", 0.2371, 0, 0], ["Ti", "3g", 0.6271, 0, 0.5], ["Sb", "2c", "1/3", "2/3", 0], ["P", "1b", 0, 0, 0.5]]}}, "notes_on_the_results": {"notes": ["The formation energy is relative to ω-Ti (lower in r²SCAN than its usual form), rhombohedral Sb and black P (measured enthalpies usually start from red P or else from white P, which lies higher).", "The relaxed crystal is itself among the listed phases, one from OQMD.", "No lower state came from starting with parallel or opposed spins. The first, coarse run had moments, which died in the relaxation."]}, "run_times": {"relaxation_and_ground_state": ["The learned potential PET-MAD, first guess at the structure, which DFT may not use (9 atoms): 14 s on 4 vCPUs (AMD EPYC).", "r²SCAN single point, 12 runs: from 10 s (9 atoms, 250 k-points, light settings) to 42 s (9 atoms, 250 k-points, spin-polarised, light settings) on 4 vCPUs (AMD EPYC), summing to 5.2 min.", "r²SCAN single point, 5 runs (18 atoms, spin-polarised, light settings): from 16 s (5×5×5 k-mesh) to 39 s (180 k-points) on 16 vCPUs (AMD EPYC), summing to 2.5 min.", "r²SCAN relaxation, 2 runs (9 atoms, 270 k-points, spin-polarised, 5 steps): 22 to 31 s each on 16 vCPUs (AMD EPYC).", "r²SCAN single point with band energies (9 atoms, 396 k-points, bands at 148 k-points): 15 s on 16 vCPUs (AMD EPYC).", "r²SCAN single point with density of states (9 atoms, 128 k-points, 1,024-point k-mesh for the density of states): 24 s on 4 vCPUs (AMD EPYC).", "r²SCAN+SOC single point with density of states (9 atoms, 128 k-points, 1,024-point k-mesh for the density of states): 22 s on 16 vCPUs (AMD EPYC).", "Together these used 88 vCPU-minutes."]}}